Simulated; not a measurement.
{"formula": "CoPd", "space_group": "Cmcm", "property": "dilute substitutional solute", "of": {"solute": "Au"}, "method": {"name": "r²SCAN supercell, relaxed in a fixed cell and corrected for its strain", "program": "dft", "known_error": "In pure non-magnetic metals, plain r²SCAN missed 22 measured heats of solution by 0.13 eV on average and up to 0.5, 32 changes of volume by 0.6 Å³ and up to 3.8, with transition metals' the worst, and 18 bindings with a vacancy by 0.07 eV and up to 0.2, and all three heats at saturation were 0.3 to 0.7 eV too high; no compound was checked; no magnet was checked in this functional."}, "notes": ["One atom of Au took the place of one of Pd or Co in a ferromagnetic supercell of 64 atoms that repeats every 9.7 Å, and the atoms were relaxed in the fixed cell. Each of two unlike sites was calculated.", "The remaining notes are on the crystal's structure and ground state.", "r²SCAN puts the magnetic metals Cr, Fe and Co too low in energy beside many of their compounds, so one that has been made can seem unstable, most of all where that element is among its competing phases.", "r²SCAN can give a metal moments that are too large, or that the real one lacks, and can choose the wrong order."], "caution": "Some of these results are doubtful; see the notes after them.", "values": {"replaces": "Pd", "heat_of_solution_from_its_element_eV": 0.31, "chemical_potential_of_the_replaced_atom_for_that_heat_from_its_element_eV": -0.04, "heat_of_solution_at_saturation_eV": 0.5, "change_of_volume_Å3_per_solute_atom": 2.9}, "structure": {"cell": {"a": 2.652, "b": 9.784, "c": 4.045}, "sites": [["Co", "4c", 0, 0.0635, 0.25], ["Pd", "4c", 0, 0.3282, 0.25]], "relaxed_in": "r²SCAN", "starting_structure": "a calculated one from the Alexandria database"}, "ground_state": {"method": "r²SCAN", "program": "dft", "energy_above_hull_meV_per_atom": 50, "magnetic_order": "ferromagnetic"}, "notes_on_the_results": {"notes": ["Its heat of solution on Pd is 0.31 eV, counted from fcc Au (space group Fm-3m). By these energies the host lies above a mixture of other phases, and so can't grow in equilibrium. The conditions that those would set stand in for its growth, with a chemical potential, counted from the element at 0 K, of −0.04 eV for Pd. The heat would be 0.44 eV on Co. At saturation the heat on Pd is 0.50 eV, with chemical potentials, counted from the elements at 0 K, of −0.18 eV for Au and −0.04 eV for Pd, in equilibrium with elemental Co, solid CoPd₂ from Alexandria and solid PdAu from our own calculations. That heat depends on how stable solid CoPd₂ and solid PdAu really are, for which only a predicted structure was used. The higher the heat at saturation, the less dissolves. The host lies 50 meV per atom above its competing phases of other formulas, and is taken as level with them for the chemical potentials, which is a convention: setting them by the host and some of those phases could move a heat by many times that much.", "With the Au on Pd, relaxing moves the nearest atoms: 7 Co by 0.03 Å outwards on average; 6 Pd by 0.01 Å outwards. The Au stays on the site, and as nearest neighbours has 7 Co at 2.61 to 2.69 Å and 6 Pd at 2.67 to 2.87 Å. By the cell's stress and the host's bulk modulus, each atom of Au would swell the crystal by 2.9 Å³, or 22% of a mean atom's volume. The solute is set against the supercell relaxed without it, which lies 0.10 eV under the undistorted crystal. The Au has next to no moment. It changes the crystal's net moment by −0.95 μB.", "On Co the Au would change the volume by +7.9 Å³, and has 4 Co at 2.50 to 2.77 Å and 7 Pd at 2.67 to 2.74 Å.", "No site between the atoms was calculated. Each cell was relaxed again after the Au had been pushed 0.3 Å off its place, so that no symmetry could hold it. That lowered the cell's energy by 0.07 eV for the lone Au on Pd, and the results above are for that form. A lower form may still have been missed. Zero-point motion and the entropy of vibrations are left out."]}, "run_times": {"this_property": ["Choice of a supercell: 3 s on 16 vCPUs (AMD EPYC).", "r²SCAN single point (4 atoms, 2,880 k-points, spin-polarised): 48 s on 16 vCPUs (AMD EPYC).", "r²SCAN single point, 8 runs (spin-polarised): from 46 s (4 atoms, 2,880 k-points) to 14 min (64 atoms, 180 k-points) on 16 vCPUs, summing to 71 min.", "r²SCAN relaxation in a fixed cell, 7 runs (64 atoms, 3×3×3 k-mesh, spin-polarised): from 3.1 min (5 steps) to 23 min (15 steps) on 16 vCPUs (AMD EPYC), summing to 53 min.", "Together these used 33 vCPU-hours.", "Its runs, timed or not, include those on the perfect crystal, but not any shared ones behind its elements' energies and its competing phases."]}}